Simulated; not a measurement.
{"formula": "Ti3PtBe8", "space_group": "R3m", "property": "orbital make-up of the electronic states", "method": {"name": "r²SCAN, with Löwdin's projections of the states", "program": "our DFT code", "known_error": "In our tests on 61 crystals, our DFT code and VASP agreed within 0.05 eV on a centre and 1 point on a share nine times in ten, but another choice of orbitals often changes a share by 10 to 60% of itself, and typically moves a centre by 0.1 eV, or by 0.3 for an early metal's d and 0.7 for a metal's p."}, "notes": ["Our DFT code projects the states on free atoms' orbitals, made orthogonal by Löwdin's method, and our own script averages over energy, so counts and shares are approximate.", "A shell's centre is the mean energy of the middle 80% of its filled states, over all its element's atoms, and its marks are the means around their 10% and 90% points. Its count includes its share of the bonds, so a formally empty shell has one too.", "Energies are from the Fermi level, and states are counted down to −12 eV, or −17 for Ti 3d. A shell may have gaps between its marks, so its centre is a mean and needn't be a level. Weight in a distant band can pull a mark far out, and the centre too.", "Densities of states are of both spins, and are converged to about 5%, except beside narrow peaks and in dips. Those at the Fermi level are averaged over about 0.1 eV, so beside a steep edge they take in its tail.", "The rest of the states lies in shells that aren't named, such as most elements' outer s, or in no orbital, as between the atoms. Most metals' empty p shells aren't projected on, so their neighbours' counts and shares take in part of that weight.", "These states are calculated without spin–orbit coupling, which would split Pt 5d.", "The remaining notes are on the crystal's structure and ground state.", "r²SCAN can give a metal moments that are too large, or that the real one lacks, and can choose the wrong order."], "caution": "The crystal's structure or ground state is in some doubt; see the notes after the results.", "structure": {"cell": {"a": 4.46, "c": 22.101}, "sites": [["Ti", "3a", 0, 0, 0], ["Ti", "3a", 0, 0, 0.1252], ["Ti", "3a", 0, 0, 0.5013], ["Pt", "3a", 0, 0, 0.6245], ["Be", "3a", 0, 0, 0.3129], ["Be", "3a", 0, 0, 0.8141], ["Be", "9b", 0.1649, 0.8351, 0.3951], ["Be", "9b", 0.165, 0.835, 0.8975]], "relaxed_in": "r²SCAN", "starting_structure": "a calculated one from the Alexandria database"}, "values": {"filled_shells": {"Ti 3d": {"electrons_per_atom": 2.8, "centre_eV": -1.77, "lower_mark_eV": -4.8, "upper_mark_eV": -0.5}, "Pt 5d": {"electrons_per_atom": 8.7, "centre_eV": -4.81, "lower_mark_eV": -6.2, "upper_mark_eV": -2.8}}, "states_at_the_fermi_level_per_eV_per_atom": 0.31, "mean_states_per_eV_per_atom_in_ranges_from_the_fermi_level": {"−1.5 to 0 eV": 0.42, "−0.3 to 0 eV": 0.22, "0 to 0.3 eV": 0.46, "0 to 1.5 eV": 0.49}, "shares_at_the_fermi_level_percent": {"Ti 3d": 62, "Pt 5d": 4, "the rest": 34}, "states_at_the_fermi_level_per_eV_per_atom_of_its_element": {"Ti 3d": 0.76, "Pt 5d": 0.15}}, "ground_state": {"method": "r²SCAN", "program": "our DFT code", "energy_above_hull_meV_per_atom": 0, "magnetic_order": "antiferromagnetic", "kind_of_order_is_decided_in_this_method": false}, "notes_on_the_results": {"notes": ["Within 1.5 eV of the Fermi level the density of states, per eV and atom and averaged over about 0.1 eV, is highest (0.64) at +1.05 eV. Within 1.5 eV of the Fermi level it is lowest (0.20) at −0.15 eV.", "The remaining notes are on the crystal's structure and ground state.", "The magnetic order is undecided, since the lowest states are too close to rank with confidence."]}, "run_times": {"this_property": ["Our DFT code, r²SCAN single point with density of states (24 atoms, 9×9×9 k-mesh, 17×17×17 k-mesh for the density of states, spin-polarised): 3.2 min on 16 vCPUs (Intel Xeon)."]}}